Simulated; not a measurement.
{"formula": "Tl3AsSe4", "space_group": "Pnma", "property": "band gap", "method": {"name": "HSE06, without phonons or spin–orbit coupling, but for the values that name the coupling", "program": "dft", "known_error": "In our tests on 150 semiconductors to which it gave 1 to 4 eV, HSE06 missed the measured gap by 0.3 eV on average, and was up to about 1 eV too narrow in ionic ones."}, "notes": ["HSE06's band edges were sought on its k-mesh, at points where the ground state's bands lie at or near their edges, and where its own levels pointed to a narrower gap. So a place that symmetry doesn't fix is usually taken from those bands, and is only rough.", "The change that spin–orbit coupling makes to the gap is from HSE06 made self-consistent with it.", "In our tests on 16 gaps under 4 eV, HSE06 with the coupling was 0.2 eV narrower than measured on average, and it can be 1 eV narrower in an ionic crystal.", "Coordinates of k are in the reciprocal axes of the conventional cell."], "structure": {"cell": {"a": 9.147, "b": 11.038, "c": 9.403}, "sites": [["Tl", "4c", 0.1065, 0.25, 0.1146], ["Tl", "8d", 0.0645, 0.5491, 0.3081], ["As", "4c", 0.2154, 0.25, 0.5279], ["Se", "4c", 0.1879, 0.25, 0.7761], ["Se", "4c", 0.4812, 0.25, 0.0724], ["Se", "8d", 0.1534, 0.5773, 0.9654]], "relaxed_in": "r²SCAN+rVV10", "starting_structure": "a calculated one from the Materials Project"}, "values": {"band_gap_eV": 1.33, "gap_type": "indirect", "valence_top_at": "near k = (0, 0, 0.4)", "conduction_bottom_at": "near k = (0, 0, 0.23)", "least_direct_gap_eV": 1.39, "least_direct_gap_at": "near k = (0, 0, 0.23)", "band_gap_with_spin_orbit_eV": 1.25, "least_direct_gap_with_spin_orbit_eV": 1.33}, "ground_state": {"method": "r²SCAN+rVV10", "program": "dft", "energy_above_hull_meV_per_atom": 0, "band_gap_eV": 0.94, "band_gap_with_spin_orbit_eV": 0.87, "magnetic_order": "none"}, "notes_on_the_results": {"notes": ["At their nearest, the two edges' k-points lie 0.11 Å⁻¹ apart."]}, "run_times": {"this_property": ["HSE06 single point with band energies, 2 runs (32 atoms): 38 s (4 k-points, bands at 3 k-points) and 61 s (8 k-points, bands at 8 k-points) on 32 vCPUs (AMD EPYC).", "HSE06+SOC single point with band energies (32 atoms, 4 k-points, bands at 3 k-points): 3.6 min on 32 vCPUs (AMD EPYC).", "Together these used 2.8 vCPU-hours."]}}